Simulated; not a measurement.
{"film": "amorphous In–Ga–Zn oxide (In:Ga:Zn = 1:3:6)", "defect": "one H in an oxygen vacancy", "method": "Plane-wave PAW DFT in VASP 6.6.1, with the potentials In_d, Ga_d_GW, Zn, O and H, at 450 eV, in a periodic amorphous cell of about 72 metal atoms, made self-consistent at the one k-point (¼, ¼, ¼). Each run begins with a rough one in PBEsol, which in a charged cell gives a BRMIX warning, as it starts from neutral atoms. Every run is a single point at a structure that r²SCAN relaxed in our DFT code, in a cell that a learned potential had quenched. A defect's structure is a minimum from a search about one site. It needn't be the lowest there, nor its charge the stable one. The cell has one defect for about 100 O, and a uniform background cancels any charge. Its O are matched to the perfect film's by the least movement, which also names any vacant site, and a distance from the defect is from the nearest of that site and its H. r²SCAN and LAK are meta-GGAs, and HSE06 is a screened hybrid. A shift is a core electron's binding energy, as XPS sees it, less its element's mean in the perfect cell. An initial-state shift has no hole, and is that of the depth of r²SCAN's 1s level, for the metals too. A shift with the hole comes from the cost in total energy of taking an electron from one atom's O 1s, In 3d, Ga 2p or Zn 2p shell and out of the cell, while the valence electrons relax, without spin, and the atoms and the other core electrons are held. That cost less the 1s level's depth is set against its mean over eight O, or two atoms of that metal, drawn at random from the perfect cell, and the difference is added to the initial-state shift. A defect's cell is aligned with the perfect one on the levels of the half of the atoms that lie furthest from the defect. The atoms described are any hydroxyl's O, the nearest metal to any H on metal and, where electrons are trapped, the nearby metal or pair of metals whose spheres gain most s electrons in r²SCAN. Beside an H, those must also match the metals that hold the electrons in our DFT code. If that leaves no O or no metal, the most changed one is added, which is that within 4 Å whose 1s level the defect moves most, up or down. In, Ga and Zn count as bonded to O within 2.65, 2.35 and 2.5 Å, and to H within 2.45, 2.2 and 2.25, and H to O within 1.3.", "film's_making": "The film is modelled by 8 cubic, periodic and stoichiometric cells of 154 atoms, with no surface and no hydrogen of their own. A learned potential cooled each from a melt, at 10 K/ps from 1,900 to 700 K, at no pressure. r²SCAN relaxed the cells to zero pressure, though a cube keeps a shear stress of about 1 GPa, and aged them: it put a vacancy (neutral, and +2) or a proton at each O, or a hydride beside each metal atom, relaxed, undid that and relaxed again, and kept any form that was over 0.04 eV lower with no O–O or metal–metal bond. A wider search can still find lower ones. A sputtered or ALD film isn't made so, and its structure may differ.", "known_errors": "An initial-state shift can have the wrong sign beside a defect: in our first 450 or so defects, r²SCAN's hole added 0.4 to 1.0 eV at a hydroxyl, and took 0.3 to 1.0 eV from a metal with trapped electrons, 0.2 ± 0.1 from a hydride's metal and 0.1 ± 0.2 from an O beside a vacancy. Beside a charged defect that was alone, with no free carriers, the shifts would be roughly 0.2 eV higher for each positive charge and lower for each negative one, which can be 100% of them, and that isn't added. The few drawn atoms leave the zero of the shifts with a hole unsure by about 0.04 eV, or 8% of a shift of 0.5 eV. In five defects' cells, a cutoff of 600 eV or four k-points moved r²SCAN's shifts by at most 0.01 eV, or 2% of their mean size. Between gases, such shifts were within about 5% of those of PySCF with all electrons, though each metal had only two or three gases. No larger cell was tried, and no second code has repeated a film.", "lab_check": "Against hydroxyls' measured O 1s shifts in eight crystalline hydroxides and oxyhydroxides, r²SCAN's were 14% (0.16 eV) off on average, mostly too small, which passes our bar of 25%. LAK's and HSE06's were 12% off. In amorphous InGaZnO₄, ZnGa₂O₄ and ZnAl₂O₄, seven separations of O 1s from a metal's line, less the same in that metal's own oxide, were 92% (0.23 eV) off in r²SCAN, which misses that bar, though the sources themselves scatter by 0.1 to 0.3 eV. The shifts of metal–metal bonds in GaSe and InSe had the right sign and were 33% too small, but are too few for a test. No shift at a vacancy or a hydride was checked.", "series": "XPS shifts: single H atoms in oxygen vacancies in amorphous In–Ga–Zn oxide (In:Ga:Zn = 1:3:6)", "cell": {"name": "cell 5, site 132, from a later search", "atoms_with_no_defect": "In7 Ga21 Zn42 O84", "side_Å": 12.36, "film's_density_g/cm³": 5.44}, "charge": "−1", "hydrogen_is": "H on metal", "metals_about_the_vacant_site_in_the_perfect_film": "InGaZn2", "atoms_within_4_Å_of_the_defect_or_described_below,_by_their_numbers_in_this_cell,_xyz_in_Å": "the vacant site: -0.43 1.05 -0.67; H 153: 0.00 0.00 0.00; Zn 63: -0.47 1.01 1.22; Zn 48: 0.74 -0.34 -1.44; Ga 26: -2.27 1.78 -0.99; In 6: -0.09 2.67 -2.06; Zn 68: -1.84 -1.34 -0.54; O 114: -0.34 -1.96 -1.66; O 148: -2.34 1.66 0.98; O 137: 2.21 0.09 1.45; O 109: -2.98 0.05 -1.22; O 96: -0.29 -0.08 2.80; O 81: 1.73 2.97 -0.90; Ga 9: 1.18 -1.10 2.41; O 117: 2.39 -1.49 -1.04; O 116: 1.35 0.44 -3.04; O 151: 0.78 -2.59 1.41; O 82: -2.15 1.90 -3.13; O 75: 0.00 2.79 1.99; O 86: -2.45 -1.76 1.29; Zn 49: 1.14 -3.07 -0.53; Ga 22: 3.44 -0.09 -0.12; O 98: -0.66 4.56 -0.95; Zn 65: 1.40 3.65 0.89; Zn 41: -1.91 3.34 1.95; Zn 62: -2.99 0.22 -3.34; O 76: -3.48 3.28 -1.07; O 150: 0.43 3.03 -4.03", "about_this_form": ["A wider search in r²SCAN has since found a lower form at this site and charge.", "In r²SCAN this form's highest filled level lies over the conduction edge or within 0.3 eV of it, so in a larger cell the band may take its electrons.", "Its H is bonded as at charge +1, and metals nearby trap the two further electrons. Except in Ga-rich films with no In, such forms nearly always lie over their site's form at +1 in HSE06, even with the Fermi level at the conduction edge."], "atoms": [{"line": "O 1s of atom 82", "is": "the most changed O within 4 Å", "neighbours_(and_how_many_O_each_metal_has)": "Zn at 1.89 Å (4 O), Zn at 1.91 Å (4 O), Ga at 2.15 Å (4 O), In at 2.44 Å (4 O)", "from_the_defect_Å": 3.12, "in_the_perfect_film": "Zn at 1.97 Å (4 O), Ga at 2.02 Å (5 O), Zn at 2.10 Å (5 O), In at 2.16 Å (6 O)", "moved_from_there_Å": 0.47, "initial-state_shift_in_r²SCAN_eV": -0.87, "of_which_the_change_from_the_perfect_film_eV": -0.53, "shift_with_the_hole_eV": {"r²SCAN": -1.27, "LAK": -1.34, "HSE06": -1.39}}, {"line": "Zn 2p of atom 63", "is": "the nearest metal to an H on metal", "neighbours": "O at 1.93, 1.99 and 2.00 Å; H at 1.65 Å; nearest metal Zn at 2.84 Å", "from_the_defect_Å": 1.65, "in_the_perfect_film": "O at 1.90, 1.92, 1.99 and 2.08 Å; nearest metal Zn at 2.83 Å", "moved_from_there_Å": 0.12, "initial-state_shift_in_r²SCAN_eV": 0.61, "of_which_the_change_from_the_perfect_film_eV": 0.66, "shift_with_the_hole_eV": {"r²SCAN": 0.24, "LAK": 0.21, "HSE06": 0.19}}, {"line": "In 3d of atom 6", "is": "a metal with a share of the trapped electrons", "neighbours": "O at 2.07, 2.18, 2.27 and 2.44 Å; nearest metal Ga at 2.59 Å", "from_the_defect_Å": 2.16, "in_the_perfect_film": "O at 2.09, 2.12, 2.16, 2.23, 2.25 and 2.53 Å; nearest metal Ga at 3.01 Å", "moved_from_there_Å": 0.27, "s_electrons_gained_in_r²SCAN": 0.16, "initial-state_shift_in_r²SCAN_eV": -0.11, "of_which_the_change_from_the_perfect_film_eV": -0.28, "shift_with_the_hole_eV": {"r²SCAN": -0.65, "LAK": -0.66, "HSE06": -0.75}}, {"line": "Ga 2p of atom 26", "is": "a metal with a share of the trapped electrons", "neighbours": "O at 1.88, 1.94, 1.98 and 2.15 Å; nearest metal In at 2.59 Å", "from_the_defect_Å": 2.0, "in_the_perfect_film": "O at 1.85, 1.92, 1.92, 2.02 and 2.03 Å; nearest metal Zn at 2.83 Å", "moved_from_there_Å": 0.26, "s_electrons_gained_in_r²SCAN": 0.09, "initial-state_shift_in_r²SCAN_eV": -0.15, "of_which_the_change_from_the_perfect_film_eV": -0.08, "shift_with_the_hole_eV": {"r²SCAN": -0.77, "LAK": -0.82, "HSE06": -0.86}}], "other_atoms_within_4_Å": {"columns": "the atom (and its neighbours), its distance from the defect in Å, its initial-state shift in r²SCAN, and the change in that from the perfect film, in eV", "rows": ["Zn 48 (3 O and 1 H, was 4 O) 1.66 0.70 0.54", "Zn 68 (4 O) 2.34 0.28 -0.04", "O 114 (Zn4) 2.59 -0.03 -0.30", "O 148 (GaZn3) 2.59 0.07 0.18", "O 137 (Ga3) 2.65 0.06 -0.17", "O 109 (GaZn3) 2.79 -0.19 0.03", "O 96 (InGaZn) 2.82 -0.16 -0.01", "O 81 (InGaZn) 2.90 -0.54 -0.21", "Ga 9 (4 O) 2.90 0.26 -0.02", "O 117 (Ga2Zn2) 3.00 0.42 -0.06", "O 116 (GaZn2, was InGaZn2) 3.04 -0.26 -0.10", "O 151 (Ga2Zn) 3.05 0.20 0.02", "O 75 (GaZn3) 3.21 0.43 0.13", "O 86 (InGaZn) 3.28 -0.03 0.01", "Zn 49 (5 O) 3.32 0.11 -0.07", "Ga 22 (5 O) 3.44 -0.08 0.01", "O 98 (InGa2) 3.53 -0.10 -0.32", "Zn 65 (4 O) 3.54 -0.33 -0.07", "Zn 41 (4 O) 3.78 0.35 0.10", "Zn 62 (4 O) 3.79 -0.16 -0.14", "O 76 (Ga2Zn) 3.80 0.08 0.06", "O 150 (In2Zn, was In2Zn2) 3.99 -0.78 -0.42"]}, "initial-state_shifts_in_r²SCAN_of_the_cell's_83_O": {"mean_change_from_the_perfect_film_of_the_15_within_4_Å_eV": -0.11, "greatest_eV": {"here": 1.12, "at_the_same_sites_in_the_perfect_film": 1.12}, "number_over_+0.8_eV": {"here": 1, "at_the_same_sites_in_the_perfect_film": 2}}, "rough_addition_to_the_shifts_beside_the_defect_if_it_were_alone,_with_no_background_or_free_carriers,_as_a_point_charge_in_the_film's_calculated_static_permittivity_eV": -0.23, "mean_seconds_for_one_hole_on_16_vCPUs,_with_the_last_two_starting_from_r²SCAN's_orbitals": {"the start in PBEsol": 156, "r²SCAN": 224, "LAK": 255, "HSE06": 2068}, "run_times": ["r²SCAN ground state, with core levels and field gradients, in VASP, 2 runs (154 atoms): 379 to 549 s each on 16 vCPUs (AMD EPYC).", "single points with a core hole in r²SCAN, then LAK, then HSE06, in VASP, 4 runs (154 atoms): 1,540 to 3,586 s each on 16 vCPUs (AMD EPYC).", "LAK ground state, with core levels and field gradients, in VASP (154 atoms): 528 s on 16 vCPUs (AMD EPYC).", "HSE06 ground state, with core levels and field gradients, in VASP (154 atoms): 1,861 s on 16 vCPUs (AMD EPYC)."]}